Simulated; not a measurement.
{"formula": "CsSeCN", "space_group": "Pnma", "property": "point defect", "of": {"defect": "interstitial H"}, "method": {"name": "HSE06 supercell at one k-point, with the atoms held where r²SCAN+rVV10 left them after a search in PBEsol, and corrected for its size", "program": "VASP 6.6.1, with our DFT code for the band gap and the permittivities, and pydefect 0.10.1 for the correction", "known_error": "Hydrogen's levels were 0.09 eV from measured ones on average in eight semiconductors, though in wide gaps it came out deep where a shallow state is also seen."}, "notes": ["Charges from +3 to −1 were calculated, in a supercell of 48 atoms whose images lie 10.3 Å apart. There, at one mean-value k-point, away from Γ, VASP relaxed 17 defect structures with PBEsol, and then, with r²SCAN+rVV10, the best at each charge that the defect held. A relaxation stops, often at its first step in the second functional, once it is predicted to gain under 4 meV more in the first or 8 meV in the second, and that gain is counted. One that runs out of steps may have up to 50 meV left. The size correction (after Kumagai and Oba) uses a static permittivity of 4.5 to 5.8 by axis.", "Only its likeliest places were calculated, so a lower one may have been missed. Only the nearest neighbours are listed, so longer bonds may be left out.", "The remaining notes are on the crystal's structure and ground state.", "The gap in r²SCAN+rVV10 is typically 20 to 30% too narrow, by our tests."], "caution": "Some of these results are doubtful; see the notes after them.", "values": {"host_band_gap_eV": 4.93, "stable_charges": [1, 0, -1], "transition_levels": [{"charges": "+1/0", "above_valence_band_eV": 2.12, "below_conduction_band_eV": 2.81}, {"charges": "0/-1", "above_valence_band_eV": 2.31, "below_conduction_band_eV": 2.62}]}, "structure": {"cell": {"a": 8.086, "b": 6.3, "c": 8.483}, "sites": [["Cs", "4c", 0.1803, 0.25, 0.1147], ["C", "4c", 0.1828, 0.25, 0.5564], ["N", "4c", 0.2968, 0.25, 0.4703], ["Se", "4c", 0.0156, 0.25, 0.6939]], "relaxed_in": "r²SCAN+rVV10", "starting_structure": "a calculated one from the Open Quantum Materials Database"}, "ground_state": {"method": "r²SCAN+rVV10", "program": "our DFT code", "energy_above_hull_meV_per_atom": 125, "magnetic_order": "none"}, "notes_on_the_results": {"notes": ["VASP then ran HSE06 on three of the defect's structures and on the perfect cell, with the atoms held. Those are the states that were stable in r²SCAN or might become so, and the hybrid hasn't tested any other charge. The valence-band top is the perfect cell's highest level, moved by r²SCAN's step from its k-point to the true top, and the gap of 4.9 eV is HSE06's by our DFT code.", "As the Fermi level rises through the gap, the defect's charge goes from +1 to 0, then −1. (+1/0) lies 2.12 eV above the valence-band top and 2.81 eV below the conduction-band bottom. (0/−1) lies 2.31 eV above the valence-band top and 2.62 eV below the conduction-band bottom.", "Counting from the valence-band top, the study from r²SCAN+rVV10's energies, in the same gap, has (+1/0) at 1.97 eV; (0/−1) at 2.26 eV.", "At a charge of +1, it has 1 N at 1.07 Å. At a charge of 0, with one unpaired electron and 67% of the atoms' spin on one N, it has 1 C at 1.10 Å. At a charge of −1, it has 1 C at 1.12 Å.", "At a charge of 0, HSE06 leaves a force of 0.8 eV/Å, net of any in the perfect cell, on an atom, so that state might gain up to some tenths of an eV by relaxing.", "The charge 0 is stable by only 0.09 eV, which is within this method's error, so it may not be stable at all. HSE06 often makes so wide a gap too narrow, by a few tenths of an eV or, in the widest, by over 2 eV, so levels may lie further from one edge or both than is given, and one just inside the true gap may be missed."]}, "run_times": {"this_property": ["Our DFT code, r²SCAN single point, 2 runs (16 atoms): 10 s (24 k-points) and 20 s (96 k-points) on 4 vCPUs (AMD EPYC).", "Our DFT code, r²SCAN single point with band energies (16 atoms, 24 k-points, bands at 58 k-points): 13 s on 16 vCPUs (AMD EPYC).", "Our DFT code, r²SCAN single point with band energies, 3 runs (16 atoms, 24 k-points): from 13 s (bands at 17 k-points) to 22 s (bands at 28 k-points) on 4 vCPUs (AMD EPYC), summing to 49 s.", "Our DFT code, HSE06 single point with band energies (16 atoms, 3×3×3 k-mesh, bands at 2 k-points): 1.8 min on 16 vCPUs (AMD EPYC).", "Our DFT code, r²SCAN single point with band energies (16 atoms, 54 k-points, bands at 4 k-points): 22 s on 4 vCPUs (AMD EPYC).", "Our DFT code, r²SCAN DFPT Γ-point phonons, permittivity and Born charges with their ground state (16 atoms, 24 k-points, further k-points of its own for the field's response): 46 s on 16 vCPUs (AMD EPYC).", "pydefect, finite-size charge corrections, 19 runs: 2 to 3 s each on 4 vCPUs, summing to 48 s.", "Its runs, timed or not, include those on the perfect crystal, and the semilocal search for the defect's structures."]}}